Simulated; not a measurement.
{"formula": "Cd2SiO4", "space_group": "Fddd", "property": "the elastic constants, and the bulk, shear and Young's moduli", "method": {"name": "small strains, starting from the crystal as relaxed in r²SCAN", "program": "our DFT code", "run_in": "r²SCAN", "as_run": ["Our DFT code strained the relaxed crystal, in r²SCAN."], "by_quantity": ["bulk modulus: r²SCAN, Hill's mean"], "in_general": "The cell is strained slightly along each independent direction, its atoms are relaxed, and the elastic constants are read from the stresses, in the ground state's own method and magnetic order. The moduli are Hill's means for a dense polycrystal at 0 K. They say how a perfect crystal gives at first, and nothing of when it yields or breaks. Our DFT code, VASP or ABINIT gives the forces and stresses, and our own scripts fit the constants to them. Outside our DFT code they also relax the atoms, and they correct VASP's stress for its cutoff."}, "notes": ["Our DFT code strained the relaxed crystal, in r²SCAN."], "values": {"bulk_modulus_in_GPa": 130, "shear_modulus_in_GPa": 45, "Young's_modulus_in_GPa": 122}, "structure": {"origin_choice": 2, "cell": {"a": 6.013, "b": 9.815, "c": 11.871}, "sites": [["Cd", "16f", 0.125, 0.4407, 0.125], ["Si", "8a", 0.125, 0.125, 0.125], ["O", "32h", 0.0306, 0.2709, 0.4488]], "relaxed_in": "r²SCAN", "starting_structure": "a calculated one from the Materials Project"}, "notes_on_the_results": {"notes": ["Elastic constants in GPa (atoms relaxed under strains of about 1%, x along a and y in the plane of a and b): C₁₁ = 196, C₁₂ = 70.1, C₁₃ = 136, C₂₂ = 167, C₂₃ = 83.3, C₃₃ = 288, C₄₄ = 24.4, C₅₅ = 56.5, C₆₆ = 42.4.", "A polycrystal, by Hill's mean: bulk modulus 130 GPa, shear modulus 45.5 GPa, Young's modulus 122 GPa, Poisson's ratio 0.34."]}, "run_times": {"this_calculation": ["Our DFT code, r²SCAN relaxation in a fixed cell for the elastic constants, 4 runs (14 atoms, 5×5×5 k-mesh): from 7 s (1 step) to 30 s (5 steps) on 16 vCPUs, summing to 67 s.", "Our DFT code, r²SCAN relaxation in a fixed cell for the elastic constants, 3 runs (14 atoms, 5×5×5 k-mesh): from 21 s (4 steps) to 40 s (5 steps) on 4 vCPUs (Intel Xeon), summing to 97 s.", "Together these used 24 vCPU-minutes."]}}